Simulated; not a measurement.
{"formula": "KZnBe3F9", "space_group": "P-6c2", "property": "lattice thermal conductivity", "of": {"temperature_K": 600}, "method": {"name": "the phonons' Boltzmann equation with three-phonon, four-phonon and isotope scattering, and wave-like tunnelling between branches, on forces from r²SCAN", "program": "The DFT code, phono3py 4.13 and FourPhonon 1.3, with our own scripts for the force constants", "known_error": "In our tests near 300 K, some in PBEsol, crystals that were too anharmonic for this method or had imaginary modes came out at 0.3 to 4 times the measured value."}, "notes": ["An element's sites are numbered in the order in which the structure lists them.", "Wavevectors q are in the reciprocal axes of the conventional cell.", "The remaining notes are on the crystal's structure and ground state.", "The gap of a halide in r²SCAN is typically 25 to 35% too narrow, by our tests."], "caution": "Some of these results are doubtful; see the notes after them.", "values": {"conductivity_W_per_m_K": null}, "structure": {"cell": {"a": 6.566, "c": 9.635}, "sites": [["K", "2a", 0, 0, 0], ["Zn", "2c", "1/3", "2/3", 0], ["Be", "6k", 0.4475, 0.0555, 0.25], ["F", "6k", 0.4237, 0.2833, 0.25], ["F", "12l", 0.0822, 0.4094, 0.1182]], "relaxed_in": "r²SCAN", "starting_structure": "a measured one from the Crystallography Open Database"}, "ground_state": {"method": "r²SCAN", "program": "dft", "energy_above_hull_meV_per_atom": 0, "magnetic_order": "none"}, "notes_on_the_results": {"notes": ["The conductivity isn't settled, since at 600 K the calculated widths of its phonons are on average 14.1% of their frequencies, and we trust this perturbation theory only up to 8%. Without four-phonon scattering, whose calculated rates are unsure once they are so high, the mean width would be 7.9%. The fitted force constants give no imaginary phonon.", "The solution itself came to 1.10 W/(m K), as a mean over directions. That and the figures below may be far off, and count as no values. In our tests, crystals that were too anharmonic mostly came out at 0.4 to 0.9 times their measured conductivities, but CuI at 4 times. The force constants were fitted to the forces in 50 randomly displaced supercells, with Born charges found by perturbation theory with r²SCAN.", "By direction, the solution came to 1.03 W/(m K) in the plane of a and b, and 1.25 along c.", "The heat capacity is 2.93 MJ/(m³ K). In displacements as large as classical thermal motion's, the cubic forces are 29% of the harmonic ones. The strongest bonds set that figure, which says little of a loosely held atom. Over all the modes, most of which carry little heat, the phonons' widths are on average 14.1% of their frequencies, and would be 7.9% without four-phonon scattering. Four-phonon collisions make 29% of the scattering of those that carry the heat.", "Half of the heat is carried by phonons below 46 cm⁻¹, and nine tenths below 417, in a spectrum that reaches 993 and whose widest gap runs from 615 to 690. Half is carried by free paths of over 5.1 nm, in modes that hold 0.44% of the heat capacity. Half is carried by phonons that are faster than 2.6 km/s, and half by those that live longer than 1.2 ps. These medians follow whichever modes still carry the heat, so more scattering can raise them.", "By frequency, in steps of 100 cm⁻¹ from zero, the shares of the heat are 73, 9, 5, 3, 2, 0, 0, 2 and 2%, with 4% above 900. By branch, counted from the lowest at each wavevector, the first 6 carry 21, 20, 19, 4, 2 and 1%, and the other 78 together 32%.", "These are the 8 modes with the largest shares of the heat on this mesh of 245 wavevectors, each with its number of equivalent wavevectors, its frequency, speed and lifetime, and their joint share: branch 1 at q = (1/7, 0, 1/5), ×12, 30 cm⁻¹, 2.6 km/s, 6.1 ps, 9.5%; branch 3 at q = (1/7, 0, 0), ×6, 45 cm⁻¹, 5.2 km/s, 2.0 ps, 7.4%; branch 2 at q = (1/7, 0, 0), ×6, 24 cm⁻¹, 2.8 km/s, 5.9 ps, 6.3%; branch 3 at q = (1/7, 0, 1/5), ×12, 57 cm⁻¹, 4.4 km/s, 1.2 ps, 5.6%; branch 2 at q = (1/7, 0, 1/5), ×12, 31 cm⁻¹, 2.6 km/s, 3.1 ps, 4.8%; branch 3 at q = (0, 0, 1/5), ×2, 38 cm⁻¹, 5.4 km/s, 3.2 ps, 3.9%; branch 1 at q = (1/7, 0, 0), ×6, 23 cm⁻¹, 2.6 km/s, 3.4 ps, 3.1%; branch 1 at q = (0, 0, 1/5), ×2, 20 cm⁻¹, 3.0 km/s, 6.9 ps, 2.6%. The modes nearest Γ also stand for the longer waves that the mesh misses, so their shares, and those of the lowest frequencies, depend on the mesh. The four-phonon rates are sampled at random, so the lifetime and share of a mode that is scattered mostly that way can be far off.", "It would be 20% higher without four-phonon scattering, the same with one isotope of each element, and the same by relaxation times. Tunnelling between modes gives 65% of it, or 0.72 W/(m K), which is left out of the shares of the heat above. Our own correction for the longest sound waves, which phono3py's mesh samples poorly, gives 6% of the conductivity. In grains of 100 nm, whose walls scatter every phonon, it is 1.07 W/(m K), or 97% as much. That includes 0.72 W/(m K) of tunnelling, which was calculated again with the walls' scattering added to the modes' widths. Of the heat in those grains, tunnelling aside, half is carried below 56 cm⁻¹ and nine tenths below 441, and the lowest three branches carry 57%. With tunnelling, the conductivity within such a grain is 1.00 W/(m K) along a, 1.00 along b and 1.22 along c. Tunnelling isn't calculated again for the mean values without four-phonon scattering and with one isotope of each element, but is held at 0.72 W/(m K).", "By the fitted force constants, the lowest optical mode at Γ is 71 cm⁻¹, with 84% of its kinetic energy on F (82% on F2) and 13% on K; and the lowest mode of the waves that double the cell, at M, is 30 cm⁻¹, with 56% of its kinetic energy on F (46% on F2) and 38% on K. Under 40 cm⁻¹ the fit can be off by tens of cm⁻¹, and can hide a weak instability. A mode can be low because its atoms are heavy, so these shares needn't show which atom is held most loosely.", "At 600 K its phonons are strongly damped. Heat then also shifts their frequencies, which is left out, and can change the value by a third or more.", "A separate calculation of its harmonic spectrum, by frozen waves, found no imaginary mode at its own wavevectors."]}, "run_times": {"this_property": ["Drawing of randomly displaced supercells: 3 s on 4 vCPUs (AMD EPYC).", "r²SCAN single point, 50 runs: from 8 s (112 atoms, 2 k-points) to 32 s (140 atoms, 6 k-points) on 16 vCPUs (AMD EPYC), summing to 12 min.", "r²SCAN single point, 4 runs: from 13 s (84 atoms, 2 k-points) to 16 s (112 atoms, 1 k-point) on 4 vCPUs (AMD EPYC), summing to 60 s.", "r²SCAN DFPT permittivity and Born charges with their ground state (28 atoms, 48 k-points, further k-points of its own for the field's response): 15 s on 16 vCPUs (AMD EPYC).", "phono3py and FourPhonon, phonon Boltzmann transport with three-phonon scattering and randomly sampled four-phonon processes, after a fit of force constants to given forces (28 atoms, 245 three-phonon q-points): 5.2 min on 16 vCPUs (AMD EPYC).", "Together these used 4.6 vCPU-hours."]}}